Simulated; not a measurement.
{"formula": "Sn2SeS", "space_group": "Pmc2_1", "property": "large polarons", "method": {"name": "r²SCAN+rVV10, by Fröhlich's model and Feynman's solution of it, from the band masses, the Born charges and the vibrations at Γ, with the response to a field in r²SCAN", "program": "dft", "known_error": "In our tests on six simple semiconductors and halides, the electrons' coupling lay within 20% of the value that follows from measurements in five (listed by Devreese, arXiv:cond-mat/0004497) and was half of it in CuCl (whose measured phonon we took from memory), and holes, edges of d or f bands and compounds of Pb, Bi or Po weren't tested."}, "notes": ["Spin–orbit coupling is left out. Where an edge is made of the levels of Sn or Se, other than s levels, it can change that carrier's mass severalfold, and the other values change with the mass.", "Masses are in electron masses, at the polar phonons' energy from each band edge, and α is the Fröhlich coupling. The model leaves out short-range forces, which can trap a carrier whatever its α.", "Here k is in the reciprocal vectors of the cell that is given."], "caution": "Some of these results are doubtful; see the notes after them.", "values": {"electron_frohlich_coupling": 0.476, "electron_polaron_binding_meV": 12, "electron_polaron_mass_m_e": 0.27, "hole_frohlich_coupling": 0.663, "hole_polaron_binding_meV": 17, "hole_polaron_mass_m_e": 0.55, "mean_longitudinal_polar_phonon_meV": 25}, "structure": {"cell": {"a": 4.034, "b": 4.538, "c": 11.339}, "sites": [["Sn", "2a", 0, 0.1071, 0], ["Sn", "2b", 0.5, 0.3547, 0.2362], ["Se", "2a", 0, 0.2367, 0.7602], ["S", "2b", 0.5, 0.2631, 0.4642]], "relaxed_in": "r²SCAN+rVV10", "starting_structure": "a calculated one from the Materials Project"}, "ground_state": {"method": "r²SCAN+rVV10", "program": "dft", "energy_above_hull_meV_per_atom": 5, "magnetic_order": "none"}, "notes_on_the_results": {"notes": ["ε∞ is 13.86 and ε₀ is 30.0, and 1/ε∞ − 1/ε₀, as a mean over directions, is 0.0387. The longitudinal polar modes that screen most lie between 19 and 33 meV.", "Electrons, at a point near k = (0.32, 0, 0): the conductivity mass is 0.25, and α uses ⟨√m⟩² = 0.27. Summed over the polar modes, α is 0.48, and with a mean phonon of 25 meV the length √(ħ/2mω) is 23.6 Å. The polaron is bound by 12.1 meV, and its mass is 0.27. With the band's anisotropy, the coupling is taken to add to the polaron's mass as α = 0.54 would in a round band. By direction and band, the masses run from about 0.16 to 0.70 or more, so one mass stands for them only roughly.", "Holes, at the zone-boundary point k = (0, 0.5, 0): the conductivity mass is 0.49, and α uses ⟨√m⟩² = 0.53. Summed over the polar modes, α is 0.66, and with a mean phonon of 25 meV the length √(ħ/2mω) is 16.9 Å. The polaron is bound by 16.9 meV, and its mass is 0.55. By direction and band, the masses run from about 0.30 to 1.1 or more, so one mass stands for them only roughly.", "With so narrow a calculated gap, ε∞ and a light band's mass can be far off, and the polarons' values with them.", "The remaining notes are on the crystal's structure and ground state.", "At its size, the gap in r²SCAN+rVV10 is typically 20 to 40% too narrow, by our tests, and can be under half the real one."]}, "run_times": {"this_property": ["r²SCAN+rVV10 finite-difference Γ-point phonons with their ground state (8 atoms, 100 k-points): 1.8 min on 4 vCPUs (AMD EPYC 9R45).", "r²SCAN DFPT permittivity and Born charges with their ground state (8 atoms, 100 k-points, 440-point k-mesh for the density and further k-points of its own for the field's response): 4.7 min on 4 vCPUs (AMD EPYC).", "r²SCAN+rVV10 single point with band energies (8 atoms, 100 k-points, bands at 99 k-points): 15 s on 16 vCPUs (Intel Xeon).", "r²SCAN+rVV10 single point with band energies, 2 runs (8 atoms, 100 k-points): 17 s (bands at 1 k-point) and 29 s (bands at 56 k-points) on 4 vCPUs (Intel Xeon).", "Together these used 33 vCPU-minutes."]}}